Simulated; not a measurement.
{"subject": "A step of wet etching: the Si–Ge bond of SiH(GeH₃)(OH)–GeH₃, attacked in water by water, with 3 further water molecules", "context": "The cluster is a free molecule that stands for one site of SiGe, with no lattice to hold it. The etchant is met in rinses and every aqueous bath. Clusters and etchants are crossed systematically, so this needn't be a workable etch, and one step's rate isn't a film's etch rate.", "cluster_smiles": "O[SiH:1]([GeH3])[GeH3:2]", "etchant_smiles": "[OH2:3]", "numbered_atoms": "1 is the centre, 2 leaves it, and 3 or an atom like it attacks. Protons on N, O, S and halogens are free to move, so the names are of the starting forms.", "total_charge": 0, "method": {"search": "A learned potential (OrbMol-v2), with a correction for the solvent that we fitted to DFT, searched at random for the complexes, intermediates and saddles, with protons passing directly or by way of the other molecules. It kept only paths on which the named etchant breaks the named bond, though a water may bind the centre too, and which leave the cluster's other bonds whole. So an attack by another of the molecules, on another bond or on a capping group may be faster. Most of that search ran on a quicker network that we taught to copy the potential, which then refined the lowest. All structures are closed shells, so no path by way of radicals, or of the solid's own electrons and holes, was searched.", "structures_and_vibrations": "B3LYP-D4 in PySCF, in a C-PCM continuum of water with SMD's radii (but at least 2 Å for metals), then converged the lowest candidates, followed each saddle downhill to both its ends by relaxations in short steps, and gave the vibrations, by differences of its forces. Its basis is def2-SVP on H to F, and def2-TZVP on heavier atoms without the main groups' f functions, with diffuse functions on N, chalcogens and halogens. Every structure, vibration and energy here is from DFT or beyond. ", "energies": "Final energies are single points by PySCF, in the def2-TZVPD basis with density fitting, in SMD's continuum of water at 25 °C, with SMD18's radii for Br and I and at least 2 Å for each metal. Elements past Kr have def2's scalar-relativistic core potentials, and there is no other relativity, no spin–orbit coupling and no counterpoise correction. The second continuum is C-PCM, with 1.2 times the van der Waals radii (1.32 Å for H, and at least 2.4 Å for metals) and no surface tensions. The values in a vacuum are on the same structures. There most ions with two or more negative charges don't bind their last electrons, which only the basis holds in. CCSD(T) is a composite estimate of its basis limit in a vacuum, with ωB97M-V's solvation energy added: Hartree–Fock in quadruple zeta, MP2's correlation extrapolated from triple and quadruple zeta (both by PySCF), and Psi4's DLPNO-CCSD(T) less its local MP2 in triple zeta, with its normal cut-offs, but for a tight one on pairs and looser ones on triples. The bases are jun-cc-pV(n+d)Z for H, B to F and Al to Cl, cc-pwCVnZ for the d block, and aug-cc-pwCVnZ less its highest diffuse shell for the heavier p block, with core potentials from Cu on. The d block's outer cores and the heavier p block's d shells are correlated, and other cores are frozen. On 14 small reactions of ours, the local approximation was 0.014 eV (0.6% of their mean size) from canonical CCSD(T) on average, and at most 0.04 eV (3%), and bound every complex a little too weakly.", "charges_and_bond_orders": "Charges, Wiberg's bond orders (both in intrinsic atomic orbitals) and frontier levels are ωB97M-V's in SMD. Atoms are numbered by their lines in that point's own structure, and angles are in degrees.", "free_energies": "A free energy adds to each method's energy the zero-point and thermal terms of a rigid rotor and harmonic oscillator, with Grimme's free-rotor entropy for soft modes, at 1 mol/L. Each state is the lowest arrangement that was found for it, with no symmetry number or entropy of conformers, so values are for one bond. Changes of conformer and of hydrogen bonds, the moves of protons away from an intermediate's centre or within the reactants' and products' complexes, and a metal's uptake of water are all taken to be fast.", "barriers_and_rates": "The barrier is the largest rise in free energy along the path, from the separate reactants, their complex, or any intermediate that is reached before that rise's top. B3LYP-D4, with estimated thermal terms, judges which minima off the path are so reached. But where such a minimum seemed deep enough to raise the barrier, and its way in lay within about 30 kJ/mol of that top, ωB97M-V at 25 °C settles it for all methods. Every method's barrier is along the path that is lowest by ωB97M-V, which needn't be its own lowest. Rates are Eyring's, with no tunnelling or recrossing. The continuum is that of pure water at 25 °C at every temperature, which is a rough stand-in for a hot or concentrated bath, and its own entropy is counted in the energy. Bringing molecules together costs a gas's entropy here, so a barrier from the separate reactants probably grows too fast with temperature, by roughly 15 kJ/mol in 100 K, and these rates give no reliable activation energy."}, "known_errors": "These calculations missed their check against measurements, in every method. On 31 measured rates of molecules in water, ωB97M-V's barriers are 13 kJ/mol (17%) off on average, which is over a hundredfold in rate. It orders 49 of 53 clearly different pairs of molecules' rates rightly, but its differences are about as far off as the measured ones are large. Against 19 etch rates of Si, Ge and their compounds, each taken as one site's barrier, it's 27 kJ/mol (30%) off, and orders only 16 of 21 clear pairs rightly, so it doesn't predict selectivities. Its 22 activation energies are 30 kJ/mol (51%) too low on average. No molecule tested an oxidation, fluoride's attack on Si, or any bond of Si or Ge but Si–O, and nothing tested HfO₂, ZrO₂, a low-k film or any III–V compound but AlN. For bonds of Ge, ωB97M-V rightly makes SiGe slower than Si in TMAH, but with a barrier 40 kJ/mol (46%) too high. That of Ge in H₂O₂ is 57 (83%) too high, which wrongly makes it slower than Si there, though it really etches far faster. In our own tests, three new searches in place of the one, with an earlier and less thorough way of following them up, moved 102 barriers by 4 kJ/mol (6%) on average, 13 of them by over 10, and by at most 26. Converging and vibrating the structures again in a triple-zeta basis on every atom moved 21 smaller cases' barriers by 1.2 kJ/mol (1.4%) on average, and by at most 4. The forces leave out the grid's response. Adding it, on a finer grid, moved 34 structures' free energies by 0.3 kJ/mol on average (0.4% of a typical barrier), and by at most 3.", "separate_reactants": {"about": "The zero of every level is the cluster alone at 1 mol/L, and the etchant together with its waters at 13.8 mol/L, which is pure water's 55.3 shared among such clusters, each in the continuum.", "cluster": {"centre": "Si2", "centre's_charge": 0.78, "centre's_neighbours": [{"atoms": "Si2–Ge4", "group": "GeH₃, which leaves", "length_ang": 2.397, "bond_order": 0.95, "charge": 0.18}, {"atoms": "Si2–O1", "group": "OH", "length_ang": 1.675, "bond_order": 0.74, "charge": -0.91, "hydrogen_bonds_accepted": 0, "angle_from_the_leaving_atom": 111}, {"atoms": "Si2–Ge3", "group": "GeH₃", "length_ang": 2.397, "bond_order": 0.95, "charge": 0.18, "angle_from_the_leaving_atom": 110}, {"atoms": "Si2–H6", "group": "H", "length_ang": 1.485, "bond_order": 0.93, "charge": -0.14, "angle_from_the_leaving_atom": 110}], "highest_filled_eV": -9.087, "lowest_empty_eV": 0.9}, "etchant_with_its_waters": {"molecules": "4 H₂O", "highest_filled_eV": -11.552}}, "mechanism": "direct: no adduct of the new group was found to lie on the path", "lowest_path_found": [{"point": "the reactants' complex", "molecules": "Ge₂SiH₈O + 4 H₂O", "free_energy_at_25_C_kJ_per_mol": {"ωB97M-V": 12.0, "PBE0-D3(BJ)": 7.3, "r²SCAN-D4": 8.0, "LC-ωPBE-D3(BJ)": 9.8, "CCSD(T)": 15.7, "ωB97M-V in C-PCM": 18.9}, "energy_without_thermal_terms_by_ωB97M-V_kJ_per_mol": -36.8, "centre": "Si2", "centre's_charge": 0.76, "centre's_neighbours": [{"atoms": "Si2–Ge4", "group": "GeH₃, which leaves", "length_ang": 2.393, "bond_order": 0.96, "charge": 0.19}, {"atoms": "Si2–O1", "group": "OH", "length_ang": 1.667, "bond_order": 0.75, "charge": -0.9, "hydrogen_bonds_accepted": 1, "angle_from_the_leaving_atom": 108}, {"atoms": "Si2–Ge3", "group": "GeH₃", "length_ang": 2.396, "bond_order": 0.96, "charge": 0.18, "angle_from_the_leaving_atom": 110}, {"atoms": "Si2–H10", "group": "H", "length_ang": 1.491, "bond_order": 0.9, "charge": -0.16, "angle_from_the_leaving_atom": 108}]}, {"point": "saddle 1", "what": "Between the two ends of its descents, Si2–O6 forms, Si2–Ge4 breaks and H17 moves from O6 to O5.", "unstable_mode_per_cm": "68i", "that_mode_mostly_changes": ["Si2–Ge4"], "free_energy_at_25_C_kJ_per_mol": {"ωB97M-V": 83.0, "PBE0-D3(BJ)": 81.9, "r²SCAN-D4": 77.9, "LC-ωPBE-D3(BJ)": 98.1, "CCSD(T)": 94.6, "ωB97M-V in C-PCM": 91.6}, "energy_without_thermal_terms_by_ωB97M-V_kJ_per_mol": 35.6, "centre": "Si2", "centre's_charge": 1.15, "centre's_neighbours": [{"atoms": "Si2–Ge4", "group": "GeH₃, which leaves", "length_ang": 3.104, "bond_order": 0.29, "charge": -0.31}, {"atoms": "Si2–O1", "group": "OH", "length_ang": 1.685, "bond_order": 0.69, "charge": -0.88, "hydrogen_bonds_accepted": 1, "angle_from_the_leaving_atom": 84}, {"atoms": "Si2–Ge3", "group": "GeH₃", "length_ang": 2.379, "bond_order": 0.94, "charge": 0.17, "angle_from_the_leaving_atom": 80}, {"atoms": "Si2–O6", "group": "OH", "length_ang": 1.722, "bond_order": 0.62, "charge": -0.86, "hydrogen_bonds_accepted": 1, "angle_from_the_leaving_atom": 178}, {"atoms": "Si2–H10", "group": "H", "length_ang": 1.478, "bond_order": 0.88, "charge": -0.18, "angle_from_the_leaving_atom": 77}], "other_changing_bonds": [{"atoms": "O5–H17", "length_ang": 1.024, "bond_order": 0.66}, {"atoms": "O6–H17", "length_ang": 1.559, "bond_order": 0.17}]}, {"point": "intermediate 1", "what": "an intermediate with the bond broken and a new group on the centre", "molecules": "GeSiH₆O₂ + GeH₃⁻ + H₃O⁺ + 2 H₂O", "free_energy_at_25_C_kJ_per_mol": {"ωB97M-V": 65.0, "PBE0-D3(BJ)": 64.6, "r²SCAN-D4": 56.5, "LC-ωPBE-D3(BJ)": 82.6, "CCSD(T)": 75.7, "ωB97M-V in C-PCM": 70.4}, "energy_without_thermal_terms_by_ωB97M-V_kJ_per_mol": 16.9, "centre": "Si2", "centre's_charge": 1.24, "centre's_neighbours": [{"atoms": "Si2–Ge4", "group": "GeH₃, which leaves", "length_ang": 4.106, "bond_order": 0, "charge": -0.32}, {"atoms": "Si2–O1", "group": "OH", "length_ang": 1.665, "bond_order": 0.74, "charge": -0.87, "hydrogen_bonds_accepted": 1, "angle_from_the_leaving_atom": 61}, {"atoms": "Si2–Ge3", "group": "GeH₃", "length_ang": 2.39, "bond_order": 0.93, "charge": 0.17, "angle_from_the_leaving_atom": 99}, {"atoms": "Si2–O6", "group": "OH", "length_ang": 1.665, "bond_order": 0.74, "charge": -0.87, "hydrogen_bonds_accepted": 1, "angle_from_the_leaving_atom": 60}, {"atoms": "Si2–H10", "group": "H", "length_ang": 1.476, "bond_order": 0.91, "charge": -0.16, "angle_from_the_leaving_atom": 146}]}, {"point": "saddle 2", "what": "Between the two ends of its descents, H19 moves from O7 to Ge4.", "unstable_mode_per_cm": "830i", "that_mode_mostly_changes": ["O7–H19", "Ge4–H19"], "free_energy_at_25_C_kJ_per_mol": {"ωB97M-V": 58.6, "PBE0-D3(BJ)": 57.7, "r²SCAN-D4": 47.0, "LC-ωPBE-D3(BJ)": 71.9, "CCSD(T)": 69.4, "ωB97M-V in C-PCM": 60.7}, "energy_without_thermal_terms_by_ωB97M-V_kJ_per_mol": 20.9, "note": "By ωB97M-V, with the thermal terms, it lies under a neighbouring minimum, and so is no barrier from that side.", "centre": "Si2", "centre's_charge": 1.24, "centre's_neighbours": [{"atoms": "Si2–Ge4", "group": "GeH₃, which leaves", "length_ang": 4.111, "bond_order": 0, "charge": -0.18}, {"atoms": "Si2–O1", "group": "OH", "length_ang": 1.665, "bond_order": 0.74, "charge": -0.87, "hydrogen_bonds_accepted": 1, "angle_from_the_leaving_atom": 61}, {"atoms": "Si2–Ge3", "group": "GeH₃", "length_ang": 2.39, "bond_order": 0.93, "charge": 0.17, "angle_from_the_leaving_atom": 99}, {"atoms": "Si2–O6", "group": "OH", "length_ang": 1.665, "bond_order": 0.74, "charge": -0.87, "hydrogen_bonds_accepted": 1, "angle_from_the_leaving_atom": 60}, {"atoms": "Si2–H10", "group": "H", "length_ang": 1.476, "bond_order": 0.9, "charge": -0.16, "angle_from_the_leaving_atom": 145}], "other_changing_bonds": [{"atoms": "Ge4–H19", "length_ang": 1.926, "bond_order": 0.47}, {"atoms": "O7–H19", "length_ang": 1.18, "bond_order": 0.45}]}, {"point": "the products' complex", "molecules": "GeSiH₆O₂ + GeH₄ + 3 H₂O", "free_energy_at_25_C_kJ_per_mol": {"ωB97M-V": -70.8, "PBE0-D3(BJ)": -55.1, "r²SCAN-D4": -65.6, "LC-ωPBE-D3(BJ)": -64.5, "CCSD(T)": -64.2, "ωB97M-V in C-PCM": -66.1}, "energy_without_thermal_terms_by_ωB97M-V_kJ_per_mol": -108.8, "centre": "Si2", "centre's_charge": 1.27, "centre's_neighbours": [{"atoms": "Si2–Ge4", "group": "GeH₄, which leaves", "length_ang": 4.321, "bond_order": 0, "charge": 0.39}, {"atoms": "Si2–O1", "group": "OH", "length_ang": 1.649, "bond_order": 0.78, "charge": -0.94, "hydrogen_bonds_accepted": 0}, {"atoms": "Si2–Ge3", "group": "GeH₃", "length_ang": 2.402, "bond_order": 0.9, "charge": 0.11}, {"atoms": "Si2–O7", "group": "OH", "length_ang": 1.646, "bond_order": 0.78, "charge": -0.93, "hydrogen_bonds_accepted": 0}, {"atoms": "Si2–H10", "group": "H", "length_ang": 1.481, "bond_order": 0.89, "charge": -0.19}]}], "barrier": {"at_25_C_kJ_per_mol": {"ωB97M-V": 83.0, "PBE0-D3(BJ)": 81.9, "r²SCAN-D4": 77.9, "LC-ωPBE-D3(BJ)": 98.1, "CCSD(T)": 94.6, "ωB97M-V in C-PCM": 91.6}, "range_over_the_methods_kJ_per_mol": 20.2, "that_range_as_percent_of_ωB97M-V's_barrier": 24, "by_ωB97M-V_it_runs": "from the separate reactants to saddle 1", "its_parts_by_ωB97M-V_kJ_per_mol": {"energy_in_a_vacuum": 104.6, "the_continuum": -69.0, "zero_point_energy": 2.7, "thermal_enthalpy": -1.6, "minus_T_times_entropy": 46.2}, "the_same_rise_by_the_structures'_B3LYP-D4_kJ_per_mol": 92.6}, "rates": [{"celsius": 25, "barrier_by_ωB97M-V_kJ_per_mol": 83.0, "log10_of_the_rate_per_second_in_pure_water": {"ωB97M-V": -1.7, "PBE0-D3(BJ)": -1.5, "r²SCAN-D4": -0.8, "LC-ωPBE-D3(BJ)": -4.4, "CCSD(T)": -3.8, "ωB97M-V in C-PCM": -3.2}}, {"celsius": 80, "barrier_by_ωB97M-V_kJ_per_mol": 92.1, "log10_of_the_rate_per_second_in_pure_water": {"ωB97M-V": -0.8, "PBE0-D3(BJ)": -0.6, "r²SCAN-D4": 0.0, "LC-ωPBE-D3(BJ)": -3.0, "CCSD(T)": -2.5, "ωB97M-V in C-PCM": -2.0}}, {"celsius": 160, "barrier_by_ωB97M-V_kJ_per_mol": 105.7, "log10_of_the_rate_per_second_in_pure_water": {"ωB97M-V": 0.2, "PBE0-D3(BJ)": 0.3, "r²SCAN-D4": 0.8, "LC-ωPBE-D3(BJ)": -1.6, "CCSD(T)": -1.2, "ωB97M-V in C-PCM": -0.8}}], "net_reaction": {"about": "That bond's reaction with the neutral reagent, between separate molecules in the continuum with no explicit water, each at 1 mol/L but for water, which is pure. Against eight measured equilibria, ωB97M-V's net reactions are 28 kJ/mol (109%) too favourable for the four in which HF replaces a borate's OH, and 6 (47%) off on average for the rest.", "smiles": "O + O[SiH]([GeH3])[GeH3] >> O[SiH](O)[GeH3] + [GeH4]", "free_energy_at_25_C_kJ_per_mol": {"ωB97M-V": -95.9, "PBE0-D3(BJ)": -78.6, "r²SCAN-D4": -91.3, "LC-ωPBE-D3(BJ)": -86.8, "CCSD(T)": -90.9, "ωB97M-V in C-PCM": -99.6}, "energy_without_thermal_terms_by_ωB97M-V_kJ_per_mol": -79.5}, "other_saddles_or_held_points": {"about": "These are the structures' own B3LYP-D4 energies, with no thermal terms, above the reactants' complex. None is on the paths above.", "list": [{"between": ["intermediate 1", "an adduct"], "is_a_saddle": true, "energy_kJ_per_mol": 87.2, "changing_bonds_ang": ["Si–Ge 2.77"]}, {"between": ["the reactants' complex", "an adduct"], "is_a_saddle": true, "energy_kJ_per_mol": 87.8, "changing_bonds_ang": ["O–H 1.03", "O–H 1.27", "O–H 1.54", "O–H 1.16"]}, {"between": ["intermediate 1", "an intermediate with the bond broken and a new group on the centre"], "is_a_saddle": true, "energy_kJ_per_mol": 98.9, "changing_bonds_ang": ["O–H 1.17", "O–H 1.25"]}, {"between": ["the reactants' complex", "an adduct"], "is_a_saddle": true, "energy_kJ_per_mol": 100.0, "changing_bonds_ang": ["O–H 1.24", "O–H 1.53", "O–H 1.03", "O–H 1.18"]}, {"between": ["an intermediate with the bond broken and a new group on the centre", "an adduct"], "is_a_saddle": true, "energy_kJ_per_mol": 102.4, "changing_bonds_ang": ["Si–Ge 3.10"]}]}, "starts_in_the_search": 8806, "series": ["Si(GeH₃)–GeH₃, with H or OH on the centre, in which what changes is the number of OH groups on the centre", "SiH(GeH₃)(OH)–GeH₃ with each etchant"], "structures_ang": {"the separate cluster": ["O -0.888 0.195 2.021", "Si 0.234 -0.151 0.826", "Ge 0.859 1.815 -0.393", "Ge -0.575 -1.838 -0.672", "H -1.759 0.521 1.744", "H 1.406 -0.667 1.578", "H 1.937 1.473 -1.443", "H 1.424 2.909 0.540", "H -0.359 2.405 -1.136", "H -1.830 -1.343 -1.421", "H -0.950 -3.135 0.079", "H 0.502 -2.183 -1.724"], "the reactants' complex": ["O -1.578 0.653 -0.205", "Si -1.057 0.481 1.369", "Ge 1.141 1.377 1.694", "Ge -1.101 -1.844 1.933", "O -1.541 -1.580 -1.793", "O -0.263 2.304 -1.786", "O 2.019 0.848 -1.997", "O 1.179 -1.693 -1.427", "H -1.112 1.324 -0.790", "H -1.995 1.205 2.275", "H 1.455 1.426 3.206", "H 1.271 2.811 1.135", "H 2.216 0.503 1.017", "H 0.093 -2.596 1.310", "H -2.398 -2.523 1.440", "H -1.021 -2.019 3.465", "H -2.013 -2.291 -1.334", "H -1.663 -0.784 -1.221", "H -0.048 3.136 -1.338", "H 0.604 1.825 -1.876", "H 2.588 1.107 -1.255", "H 1.731 -0.075 -1.776", "H 1.296 -1.874 -0.482", "H 0.199 -1.720 -1.563"], "saddle 1": ["O -0.633 -1.536 -0.918", "Si -1.317 -0.568 0.281", "Ge 0.169 0.545 1.767", "Ge -0.556 -2.936 2.137", "O 0.048 1.864 -2.155", "O -1.784 0.748 -0.727", "O 1.518 3.356 -0.648", "O 1.127 -0.388 -2.683", "H -0.297 -2.372 -0.555", "H -2.623 -1.040 0.786", "H -0.190 0.247 3.236", "H 0.157 2.093 1.609", "H 1.619 0.076 1.523", "H -0.820 -4.467 1.767", "H -1.553 -2.885 3.379", "H 0.768 -3.195 2.986", "H -0.714 1.502 -1.573", "H 0.646 2.446 -1.564", "H 1.343 3.089 0.271", "H -2.549 0.596 -1.307", "H 0.577 1.019 -2.420", "H 2.468 3.200 -0.777", "H 0.562 -0.905 -2.056", "H 2.035 -0.489 -2.359"], "intermediate 1": ["O -0.550 1.517 0.256", "Si 0.713 1.425 -0.825", "Ge 2.638 2.525 0.067", "Ge 0.277 -1.497 2.026", "O -0.733 -1.962 -2.233", "O 1.079 -0.158 -1.193", "O -2.108 -2.004 -0.070", "O -3.027 0.385 -0.199", "H -0.371 1.186 1.160", "H 0.184 1.996 -2.079", "H 3.807 2.475 -0.937", "H 2.325 4.003 0.378", "H 3.085 1.835 1.371", "H 1.655 -1.377 1.208", "H 0.946 -2.023 3.368", "H 0.269 0.051 2.455", "H -0.026 -1.326 -1.966", "H -0.272 -2.787 -2.451", "H -1.396 -1.963 0.686", "H 1.451 -0.696 -0.464", "H -3.633 0.638 0.515", "H -1.571 -2.066 -0.948", "H -2.197 0.894 -0.036", "H -2.544 -1.070 -0.086"], "saddle 2": ["O -0.547 1.553 0.221", "Si 0.719 1.453 -0.856", "Ge 2.645 2.545 0.043", "Ge 0.245 -1.484 1.982", "O -0.719 -1.982 -2.259", "O 1.081 -0.128 -1.232", "O -2.073 -2.042 0.002", "O -3.047 0.400 -0.176", "H -0.374 1.290 1.144", "H 0.189 2.022 -2.110", "H 3.819 2.487 -0.954", "H 2.337 4.024 0.351", "H 3.078 1.853 1.350", "H 1.658 -1.405 1.259", "H 0.690 -2.226 3.299", "H 0.226 0.006 2.536", "H -0.032 -1.328 -1.991", "H -0.230 -2.789 -2.484", "H -1.221 -1.909 0.808", "H 1.500 -0.667 -0.535", "H -3.631 0.677 0.546", "H -1.578 -2.109 -0.876", "H -2.208 0.899 -0.039", "H -2.525 -1.139 -0.030"], "the products' complex": ["O 0.469 2.654 -1.105", "Si -0.279 1.235 -1.483", "Ge 1.313 -0.563 -1.445", "Ge -2.496 -2.461 -1.164", "O -1.147 -0.297 1.842", "O 1.507 0.305 2.387", "O -1.570 0.910 -0.515", "O 2.089 2.665 1.045", "H 1.066 2.678 -0.308", "H -0.838 1.445 -2.839", "H 0.948 -1.662 -2.467", "H 1.421 -1.247 -0.066", "H 2.726 -0.052 -1.815", "H -1.234 -2.530 -0.289", "H -2.963 -3.891 -1.497", "H -2.180 -1.713 -2.469", "H -0.207 -0.120 2.083", "H -1.178 -1.245 1.643", "H 1.765 0.287 3.323", "H 2.038 -0.392 1.966", "H -3.612 -1.727 -0.402", "H -1.415 0.467 0.364", "H 1.885 3.403 1.640", "H 1.894 1.853 1.570"]}, "run_times": ["search by a learned potential (OrbMol-v2) plus a model of solvation (24 atoms): 686 s on 32 vCPUs (AMD EPYC).", "convergence of saddles, with the descents to their ends, by B3LYP-D4 in C-PCM water, in PySCF, 8 runs (24 atoms): 640 to 2,321 s each on 8 vCPUs (AMD EPYC).", "relaxation of the lowest candidates by B3LYP-D4 in C-PCM water, in PySCF, 3 runs (24 atoms): 344 to 467 s each on 8 vCPUs (AMD EPYC).", "vibrations by B3LYP-D4 in C-PCM water, in PySCF, 5 runs (24 atoms): 616 to 820 s each on 16 vCPUs (AMD EPYC).", "search by a learned potential (OrbMol-v2) plus a model of solvation, 2 runs (12 atoms): 19 to 287 s each on 16 vCPUs (AMD EPYC).", "relaxation of the lowest candidates by B3LYP-D4 in C-PCM water, in PySCF, 5 runs (3 to 12 atoms): 17 to 133 s each on 4 vCPUs (AMD EPYC).", "vibrations by B3LYP-D4 in C-PCM water, in PySCF, 5 runs (3 to 12 atoms): 7 to 295 s each on 4 vCPUs (AMD EPYC, Intel Xeon).", "search by a learned potential (OrbMol-v2) plus a model of solvation, 3 runs (3 to 10 atoms): 10 to 215 s each on 4 vCPUs (AMD EPYC).", "def2-TZVPD single points in PySCF, in four functionals in SMD water, and in ωB97M-V also in C-PCM and a vacuum, 10 runs (3 to 24 atoms): 18 to 582 s each on 4 vCPUs (AMD EPYC, Intel Xeon)."]}